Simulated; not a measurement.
{"formula": "PtAgAu", "space_group": "C2/m", "property": "plasma frequency and Fermi velocity", "method": {"name": "r²SCAN", "program": "The DFT code and BoltzTraP2 26.3.1", "known_error": "In our tests on 28 metals, its plasma frequencies missed the measured ones by 13% in the median and were mostly too high, most of all in the magnets Fe and FeSn, at 1.7 and 2.6 times the measured."}, "notes": ["BoltzTraP2 interpolated the bands from 4228 irreducible k-points. The sums over the Fermi surface are at 300 K, without spin–orbit coupling. The plasma frequency is Drude's, unscreened. All electrons are taken to have one mean free path λ, which isn't calculated. Correlations that make electrons heavier are left out."], "values": {"plasma_frequency_eV": 5.62, "rms_fermi_velocity_1e5_m_per_s": 7.07, "resistivity_times_mean_free_path_1e-16_ohm_m2": 12.6, "lowest_plasma_frequency_eV": 4.94, "highest_plasma_frequency_eV": 6.17, "resistivity_times_mean_free_path_along_best_axis_1e-16_ohm_m2": 11.4, "resistivity_times_mean_free_path_along_worst_axis_1e-16_ohm_m2": 13.6}, "structure": {"cell": {"a": 8.814, "b": 4.07, "c": 5.785, "beta": 106.51}, "sites": [["Pt", "4i", 0.1647, 0, 0.0764], ["Ag", "4i", 0.1686, 0, 0.5827], ["Au", "4i", 0.4973, 0, 0.2466]], "relaxed_in": "r²SCAN", "starting_structure": "a calculated one from the Alexandria database"}, "ground_state": {"method": "r²SCAN", "program": "dft", "energy_above_hull_meV_per_atom": 42, "magnetic_order": "none"}, "notes_on_the_results": {"notes": ["The plasma frequency is 6.17 eV at 11° from the normal to the ab plane, 5.67 along b and 4.94 at 11° from a, with a root mean square of 5.62. On their own k-mesh, these sums have 0.40 states per eV and atom at the Fermi level.", "The resistivity times λ is 11.4 × 10⁻¹⁶ Ω m² at 22° from the normal to the ab plane, 13.0 along b and 13.6 at 6° from [10−1], with a harmonic mean of 12.6."]}, "run_times": {"this_property": ["r²SCAN single point with band energies (6 atoms, 480 k-points, bands at 224 k-points): 17 s on 4 vCPUs (Intel Xeon).", "r²SCAN single point with band energies, 9 runs (6 atoms, 480 k-points): from 7 s (bands at 580 k-points) to 27 s (bands at 1,409 k-points) on 16 vCPUs, summing to 2.0 min.", "BoltzTraP2, band interpolation and Boltzmann transport, 3 runs (6 atoms, 4 bands): from 10 s (224 irreducible k-points) to 18 s (1,700 irreducible k-points) on 4 vCPUs (AMD EPYC), summing to 38 s.", "BoltzTraP2, band interpolation and Boltzmann transport (6 atoms, 4 bands, 4,228 irreducible k-points): 35 s on 32 vCPUs (AMD EPYC).", "Together these used 54 vCPU-minutes."]}}